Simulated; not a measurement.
{"formula": "ScTi2", "space_group": "Cmcm", "property": "surface energy and work function", "of": {"face": "(1 1 0)", "termination": "Ti, with Sc at 0.20 Å beneath it as cut"}, "method": {"name": "r²SCAN on a slab", "program": "dft", "known_error": "In our r²SCAN tests on four faces of Fe and Ni, work functions were 0.25 to 1.0 eV too low, and Fe's mean surface energy matched measurement; other magnets' are untested."}, "notes": ["The slab was started in the crystal's magnetic order, and no other was tried at the face.", "The surface stress is rough: in our test on one face of a metal, it went from 0.8 to 1.9 N/m with the mesh and the thickness.", "The moments are sizes, for each element's outermost atoms, however deep those lie. Each is within a sphere whose radius is about 0.4 of its atom's shortest bond, so a change in that bond at the face changes the value by that alone.", "The cut breaks 22.9 Sc–Ti (3.08 to 3.23 Å), 15.3 Ti–Ti (2.85 to 2.88 Å) and 7.6 Sc–Sc (3.11 Å) bonds per nm², for the two new faces together.", "The slab is bare and stoichiometric. A learned potential (PET-OMat) chose its cut and starting positions, from which r²SCAN relaxed it. A reconstruction may have been missed, and no other thickness was tried."], "caution": "The crystal's structure or ground state is in some doubt; see the notes after the results.", "structure": {"cell": {"a": 9.68, "b": 5.122, "c": 4.778}, "sites": [["Sc", "4c", 0, 0.1948, 0.25], ["Ti", "8g", 0.1823, 0.6677, 0.25]], "relaxed_in": "r²SCAN", "starting_structure": "a calculated one from the Open Quantum Materials Database", "slab": {"atoms": 18, "thickness_A": 13.6, "surface_cell": {"a": 4.78, "b": 5.48, "gamma": 90.0}}}, "values": {"surface_energy_J_per_m2": 1.62, "work_function_eV": 3.15, "tensile_surface_stress_averaged_over_directions_N_per_m": 3.4, "outer_atoms_move_out_from_slab_middle_A": {"Ti": -0.13}, "moment_within_spheres_of_topmost_atoms_μB": {"Ti": 1.05}, "their_moment_within_spheres_in_the_crystal_μB": {"Ti": 0.66}}, "ground_state": {"method": "r²SCAN", "program": "dft", "energy_above_hull_meV_per_atom": 58, "magnetic_order": "antiferromagnetic"}, "notes_on_the_results": {"notes": ["The remaining notes are on the crystal's structure and ground state.", "Only some starts reach its moments, and DFT often gives such a metal moments that the real one lacks, so this one's may not be real."]}, "run_times": {"this_property": ["The learned potential PET-OMat, first guess at the structure, which DFT may not use (6 atoms): 6 s on 4 vCPUs (Intel Xeon).", "The learned potential PET-OMat, screening and relaxations of candidate slabs, 3 runs (at most 96 atoms): from 26 s (1 face) to 79 s (12 faces) on 16 vCPUs, summing to 2.4 min.", "r²SCAN relaxation in a fixed cell, 3 runs (18 atoms, spin-polarised, cell with vacuum): from 1.8 min (64 k-points, 5 steps) to 2.9 min (64 k-points, 6 steps) on 16 vCPUs (Intel Xeon), summing to 7.3 min.", "r²SCAN single point, 6 runs (spin-polarised): from 31 s (6 atoms, 1,694 k-points) to 7.1 min (18 atoms, 120 k-points, cell with vacuum) on 16 vCPUs (Intel Xeon), summing to 14 min.", "Together these used 6.4 vCPU-hours.", "These runs were for 3 cuts of its faces together."]}}